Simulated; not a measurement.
{"formula": "Sr2MgAg3As4", "space_group": "P-4m2", "property": "optical response and colour of a metal", "method": {"name": "r²SCAN", "program": "dft", "known_error": "In our tests on 21 metals, its reflectance near 633 nm missed the measured one by 4 percentage points in the median, but by 19 to 28 in copper, TiN and AuAl₂, and in an earlier test by 38 in VN."}, "notes": ["The spectrum is that of independent particles, without local fields or spin–orbit coupling. The free electrons' damping isn't calculated, but taken as 0.1 eV. The transitions between bands are smeared by 0.1 eV, and their lifetimes, which would smooth peaks and dips, are left out.", "A reflectance is a flat surface's at normal incidence, and the colour is that of its mirror reflection in daylight. They and ε are means over polarisations. The film is free-standing and has that mean ε, and the sunlight is AM1.5G. The sphere is far smaller than the wavelength, and a value for a range is a mean over photon energy. The dip is the lowest clear local minimum from 390 to 750 nm, and its place is only rough.", "r²SCAN puts the filled d bands of Ag too high, so any transitions from them begin too low, in a true metal by some tenths of an eV.", "The lowest plasmon is taken as the first energy at which ε₁ rises through zero with an ε₂ under 2, or under 5 if that zero is sharp. The strongest peak of energy loss can lie far higher. Over 8 eV ε₁ often grazes zero, so the plasmon can be many eV wide, and another zero could have counted. Its energy hasn't been tested against measurement."], "values": {"unscreened_plasma_energy_of_free_electrons_eV": 4.12, "least_unscreened_plasma_energy_over_polarisations_eV": 0.37, "polarisation_of_plasmon_and_onset": "across c", "lowest_plasmon_eV": 12.8, "interband_onset_eV": null, "reflectance_percent": {"450 nm": 37, "550 nm": 36, "633 nm": 30, "650 nm": 28}, "permittivity_at_633_nm": {"ε1": 9.9, "ε2": 5.3}, "dip_in_reflectance": {"wavelength_nm": 720, "reflectance_percent": 24}, "interband_ε2": {"0.5 eV": 16, "0.75 eV": 8.3, "1 eV": 4.2, "1.25 eV": 4.0, "1.5 eV": 3.2, "2 eV": 5.6, "3 eV": 11, "5 eV": 7.6}, "colour_CIELAB": {"L*": 66, "a*": -4, "b*": -2, "C*": 5}, "sunlight_absorbed_by_an_opaque_piece_percent": 55, "daylight_through_a_10_nm_film_percent": 41, "width_of_hyperbolic_range_eV": 1.12, "absorption_of_a_small_sphere_in_water_um2_per_um3": {"400 to 700 nm": 12, "700 to 1350 nm": 13}, "mean_interband_ε2_from_800_to_2500_nm": 6.2}, "structure": {"cell": {"a": 4.503, "c": 11.139}, "sites": [["Sr", "2g", 0, 0.5, 0.2642], ["Mg", "1a", 0, 0, 0], ["Ag", "1b", 0.5, 0.5, 0], ["Ag", "2g", 0, 0.5, 0.6303], ["As", "1c", 0.5, 0.5, 0.5], ["As", "1d", 0, 0, 0.5], ["As", "2g", 0, 0.5, 0.8614]], "relaxed_in": "r²SCAN", "starting_structure": "a calculated one from the Alexandria database"}, "ground_state": {"method": "r²SCAN", "program": "dft", "energy_above_hull_meV_per_atom": 82, "magnetic_order": "none"}, "notes_on_the_results": {"notes": ["The free electrons' plasma energy is 4.12 eV (5.0 across c and 0.4 along c). The plasmon is given for light polarised across c, where the crystal conducts best. That polarisation's ε₁ first rises through zero at 1.63 eV, but with an ε₂ of 3.3 that is too damped to count as a plasmon. With such a loss a zero counts only if its width is under a fifth of its energy, and this one's width is 0.36 eV. The lowest zero that is sharp, or has little loss, is the plasmon at 12.80 eV.", "Up to 8 eV, the mean ε₂ of the transitions between bands has local peaks of 17 at 0.5 eV and 13 at 3.5 eV. For light polarised across c, the ε₂ of the transitions between bands is already over 1 at 0.3 eV, the lowest energy that is looked at, so no onset is given. A clear window, in which it stays under 1 just above the plasmon, is looked for only where the plasmon lies under 5 eV.", "At 633 nm, by axis, ε is 5.2 + 4.7i across c and 19 + 6.4i along c. Depending on the polarisation, it reflects 24% across c and 41% along c, a contrast of 17 points.", "Between 0.5 and 5 eV, a small sphere of it in water absorbs with its most prominent peak at 1.47 eV, where its cross-section for each volume is 28 μm² per μm³ and ε is −2.9 + 3.8i for the polarisation that absorbs most. By 5 eV that cross-section has risen further, to 67. The sphere's plasmon needs ε₁ near −3.5 and a small ε₂.", "From 0.3 eV, the lowest energy that is looked at, to 1.42 eV the crystal is hyperbolic: ε₁ is negative for one polarisation and positive for another, and in both larger in size than ε₂. The loss matters least at 0.96 eV, where ε is −22 + 7.8i across c and 15 + 3.8i along c. Its upper end is set by the negative ε₁, and just beyond it ε is −3.7 + 3.9i across c."]}, "run_times": {"this_property": ["r²SCAN single point with independent-particle optics (10 atoms, 256 k-points, 128-point k-mesh for the optics, 149 bands, k·p interpolation between the k-points): 2.1 min on 4 vCPUs (AMD EPYC)."]}}